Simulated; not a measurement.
{"formula": "Ti2AlN", "space_group": "P6_3/mmc", "property": "dilute substitutional solute", "of": {"solute": "Nb"}, "method": {"name": "r²SCAN supercell, relaxed in a fixed cell and corrected for its strain", "program": "dft", "known_error": "In pure non-magnetic metals, plain r²SCAN missed 22 measured heats of solution by 0.13 eV on average and up to 0.5, 32 changes of volume by 0.6 Å³ and up to 3.8, with transition metals' the worst, and 18 bindings with a vacancy by 0.07 eV and up to 0.2, and all three heats at saturation were 0.3 to 0.7 eV too high; no compound was checked."}, "notes": ["One atom of Nb took the place of one of Ti or Al or N in a supercell of 96 atoms that repeats every 10.3 Å, and the atoms were relaxed in the fixed cell. Each of three unlike sites was calculated.", "No site between the atoms was calculated. Each relaxation kept its starting symmetry, so a lower form with less would have been missed. Zero-point motion and the entropy of vibrations are left out."], "values": {"replaces": "Ti", "heat_of_solution_from_its_element_eV": -0.03, "chemical_potential_of_the_replaced_atom_for_that_heat_from_its_element_eV": -0.88, "replaces_at_saturation": "Al", "heat_of_solution_at_saturation_eV": 0.44, "change_of_volume_Å3_per_solute_atom": 1.7}, "structure": {"cell": {"a": 2.976, "c": 13.622}, "sites": [["Ti", "4f", "1/3", "2/3", 0.5856], ["Al", "2c", "1/3", "2/3", 0.25], ["N", "2a", 0, 0, 0]], "relaxed_in": "r²SCAN", "starting_structure": "a calculated one from the Materials Project"}, "ground_state": {"method": "r²SCAN", "program": "dft", "energy_above_hull_meV_per_atom": 0, "magnetic_order": "none"}, "notes_on_the_results": {"notes": ["Its heat of solution on Ti is −0.03 eV, counted from bcc Nb (space group Im-3m), so dissolving it gives off heat. That is for the growth of the host that favours the solute most, with a chemical potential, counted from the element at 0 K, of −0.88 eV for Ti, in equilibrium with solid AlTi₄N₃ from the Materials Project and solid TiAl₃. It would be 0.30 eV on Al and 7.97 eV on N, in the growth that favours each. So those differences aren't site preferences. In a growth in which the host is poorest in Ti, the Nb prefers the site of Ti to that of Al by 0.82 eV. In a growth in which the host is poorest in Al, the Nb prefers the site of Al to that of Ti by 0.15 eV. In a growth in which the host is poorest in N, the Nb prefers the site of Al to that of Ti by 0.09 eV. At saturation the heat on Al is 0.44 eV, with chemical potentials, counted from the elements at 0 K, of −0.13 eV for Nb and −0.78 eV for Al, in equilibrium with solid Nb₂Al from the Materials Project and solid Ti₂N from the Materials Project. The higher that is, the less dissolves.", "Relaxing moves the nearest atoms: 3 N by 0.04 Å outwards on average. By the cell's stress and the host's bulk modulus, each atom of Nb would swell the crystal by 1.7 Å³, or 13% of a mean atom's volume. The Nb has next to no moment."]}, "run_times": {"this_property": ["Choice of a supercell: 2 s on 16 vCPUs (Intel Xeon).", "r²SCAN single point, 3 runs (8 atoms, 2,160 k-points): 15 to 16 s each on 4 vCPUs, summing to 46 s.", "r²SCAN single point, 6 runs (96 atoms): from 45 s (18 k-points, spin-polarised) to 2.8 min (180 k-points) on 16 vCPUs (AMD EPYC), summing to 11 min.", "r²SCAN relaxation in a fixed cell, 6 runs (96 atoms, 18 k-points): from 33 s to 93 s (both of those: 4 steps) on 16 vCPUs (AMD EPYC), summing to 6.4 min.", "Together these used 4.7 vCPU-hours.", "Its runs, timed or not, include those on the perfect crystal, but not any shared ones behind its elements' energies and its competing phases."]}}